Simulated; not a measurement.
{"formula": "Rh2O3", "space_group": "Pbca", "property": "relaxed structure and formation energy", "method": {"name": "r²SCAN", "program": "dft", "known_error": "On oxides and halides in our tests, it missed measured formation enthalpies by 0.07 eV per atom and volumes by 1% on average. Its competing phases and elements may have used one too. Put on one zero, their energies agreed within 0.13 meV per atom in nine of ten, but about one magnetic run in fifty ended in another state."}, "notes": ["A learned potential took the relaxation's first steps, and DFT finished it. No distortion of lower symmetry was looked for, except any that an order of spins or orbitals brings, so the crystal may be unstable against one.", "The hull is built from a list of measured and predicted phases of these elements, in the same method. Most of those were relaxed by a learned potential and then loosely by DFT, which in a few left the potential's cell as it was.", "In our tests the cohesive energies of 22 transition metals missed by 0.4 eV per atom on average, and a compound carries its elements' errors in proportion.", "A label such as Rh1 counts that element's sites, in the structure's order.", "The formation energy is relative to fcc Rh and O₂ molecules."], "caution": "Some of these results are doubtful; see the notes after them.", "values": {"formation_energy_eV_per_atom": -0.894, "energy_above_hull_meV_per_atom": 0, "cohesive_energy_eV_per_atom": 4.77, "band_gap_eV": 0.94, "gap_is_direct": false, "least_direct_gap_eV": 0.95, "density_g_per_cm3": 8.13, "volume_Å3_per_atom": 10.36, "magnetic_order": "none", "dimensions_of_bonding": 3, "is_polar": false, "nearest_neighbours_Å": {"Rh–O": 2.01}, "neighbours": {"Rh1": "6 O at 2.01 to 2.07 Å [RhO₆ octahedron, angles 81 to 102°]", "Rh2": "6 O at 2.01 to 2.13 Å [RhO₆ octahedron, angles 78 to 109°]", "O1": "4 Rh at 2.03 to 2.13 Å", "O2": "4 Rh (2 at 2.03, 1 at 2.05 and 1 at 2.08 Å)", "O3": "4 Rh (2 at 2.01, 1 at 2.07 and 1 at 2.10 Å)"}, "shortest_distances_of_other_pairs_Å": {"Rh–Rh": 2.79}, "lowest_mixture_of_other_formulas": [{"formula": "RhO2", "space_group": "P4_2/mnm", "share_of_atoms": 0.9, "formation_energy_eV_per_atom": -0.956, "structure_is_from": "the Materials Project"}, {"formula": "Rh", "share_of_atoms": 0.1}], "energy_above_that_mixture_meV_per_atom": -33}, "measured": ["Measured: band gap 1.2 eV (III).", "Measured: density 8.19 g/cm³ (III, orthorhombic, X-ray density, metastable at room temperature, X-ray diffraction).", "Measured on Rh2O3 (phase not stated): formation enthalpy -383 kJ/mol (298 K).", "Measured on Rh2O3 (phase not stated): formation enthalpy -0.79263 eV/atom (298 K).", "Measured on Rh2O3 (phase not stated): formation enthalpy -91.5 kcal/mol (298 K)."], "structure": {"cell": {"a": 5.159, "b": 5.452, "c": 14.738}, "sites": [["Rh", "8c", 0.0008, 0.1795, 0.0758], ["Rh", "8c", 0.0008, 0.25, 0.8217], ["O", "8c", 0.1431, 0.1108, 0.2028], ["O", "8c", 0.1509, 0.6589, 0.5522], ["O", "8c", 0.1993, 0.533, 0.8756]], "relaxed_in": "r²SCAN", "before_relaxation": {"source": "a calculated one from the Materials Project", "space_group": "Pbca", "cell": {"a": 5.164, "b": 5.452, "c": 14.758}, "sites": [["Rh", "8c", 0.0008, 0.1812, 0.0756], ["Rh", "8c", 0.0007, 0.2478, 0.8216], ["O", "8c", 0.1427, 0.1134, 0.2028], ["O", "8c", 0.1507, 0.6577, 0.5522], ["O", "8c", 0.1991, 0.531, 0.8756]]}}, "notes_on_the_results": {"notes": ["Through its 6 O, Rh1 shares a face with 1 Rh, edges with 3 Rh, and corners with 9 Rh (Rh–O–Rh 118 to 135°). Through its 6 O, Rh2 shares a face with 1 Rh, edges with 2 Rh, and corners with 11 Rh (Rh–O–Rh 110 to 132°).", "Another structure of this formula, a measured one (COD 1544346) in space group Pbcn, is level with the crystal, and its volume is about 2% smaller.", "The relaxed crystal is itself among the listed phases, one from the Materials Project, and the Materials Project or the COD lists a sample in its space group.", "No moments survive from a start with parallel spins.", "The band gap is indirect, from a point near k = (0.13, 0, 0) to Γ. At their nearest, the two edges' k-points lie 0.15 Å⁻¹ apart. The least direct gap lies at Γ. Here k is in the reciprocal axes of the conventional cell.", "In our tests on compounds of Rh, Ir, Pd, Pt or Au with oxygen or a halogen, so narrow a gap in r²SCAN was typically 45 to 65% narrower than HSE06's, which may itself be too wide."]}, "run_times": {"relaxation_and_ground_state": ["The learned potential PET-MAD, first guess at the structure, which DFT may not use (40 atoms): 30 s on 4 vCPUs (Intel Xeon).", "r²SCAN single point, 3 runs (40 atoms): from 15 s (100 k-points) to 19 s (96 k-points) on 16 vCPUs (AMD EPYC), summing to 51 s.", "r²SCAN relaxation (40 atoms, 50 k-points, 5 steps): 20 s on 16 vCPUs (AMD EPYC).", "r²SCAN single point with band energies, 2 runs (40 atoms, 60 k-points): 15 s (bands at 11 k-points) and 41 s (bands at 84 k-points) on 16 vCPUs (AMD EPYC).", "Together these used 36 vCPU-minutes."]}}